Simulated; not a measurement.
{"formula": "SrSc(PO4)2", "space_group": "C2/m", "property": "band gap", "method": {"name": "HSE06, without phonons or spin–orbit coupling", "program": "dft", "known_error": "In our tests HSE06 and r²SCAN disagreed on which magnets are half-metals, as on Co₂MnSi and Co₂FeSi, and we have no test of one spin's gap against measurement."}, "notes": ["HSE06 exaggerates a metal's splitting of the spins, and can make a half-metal of one that really has no such gap, or no moments.", "The calculation keeps the crystal's symmetry, so it could miss a gap that needs orbitals or charges to order, or atoms to pair.", "The remaining notes are on the crystal's structure and ground state.", "r²SCAN can give a metal moments that are too large, or that the real one lacks, and can choose the wrong order."], "caution": "The crystal's structure or ground state is in some doubt; see the notes after the results.", "structure": {"cell": {"a": 8.433, "b": 5.341, "c": 7.395, "beta": 90.85}, "sites": [["Sr", "2a", 0, 0, 0], ["Sc", "2c", 0, 0, 0.5], ["P", "4i", 0.3592, 0, 0.7286], ["O", "4i", 0.2303, 0, 0.5834], ["O", "4i", 0.2957, 0, 0.923], ["O", "8j", 0.0376, 0.2634, 0.2906]], "relaxed_in": "r²SCAN", "starting_structure": "a calculated one from the Alexandria database"}, "values": {"band_gap_eV": 0.0, "gap_of_one_spin_eV": 6.72, "sizes_of_the_largest_moments_within_atomic_spheres_μB": {"O": 0.26}}, "ground_state": {"method": "r²SCAN", "program": "dft", "energy_above_hull_meV_per_atom": 118, "band_gap_eV": 0.0, "magnetic_order": "ferromagnetic"}, "notes_on_the_results": {"notes": ["The bands touch, cross or nearly do, so any gap is under 0.05 eV.", "The band edges aren't followed once the gap has closed, so how far the bands overlap or have crossed is unknown.", "It is a half-metal in HSE06: the majority spin has a gap of 6.72 eV, with the Fermi level about 0.2 eV above the gap's lower edge.", "In r²SCAN it is a half-metal too.", "The remaining notes are on the crystal's structure and ground state.", "The ground state's Fermi level lies about 0.4 eV below a gap of about 5.0 eV, with 1 hole between them for every 12 atoms. The crystal's carriers and moments are those of holes in its anions' p bands. A functional without exact exchange spreads such holes too far, and so can a hybrid on the same symmetric structure. A real crystal would probably trap them, on single anions or in bonds between two, and not be a magnetic metal."]}, "run_times": {"this_property": ["HSE06 single point with band energies (12 atoms, 108 k-points, bands at 9 k-points, spin-polarised): 42 s on 16 vCPUs (AMD EPYC)."]}}